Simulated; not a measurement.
{"formula": "MgCr2F12", "space_group": "P-1", "property": "magnetic ordering temperature, exchange couplings and magnons", "method": {"name": "r²SCAN+U+rVV10 (U = 1 eV on Cr) fit to collinear orders' energies, with a classical Monte Carlo", "program": "The DFT code and UppASD 6.0.2", "known_error": "On oxides and fluorides with a U it was mostly too low, and came within a quarter of the measured ordering temperature for 7 of 9 in our first test but only 1 of 11 in a second, where it gave 0.1 to 2 times the measured one, and it was far too high for a ferromagnetic iodide."}, "notes": ["These values belong to the calculated collinear order, which may well not be the real one, and another order would have others.", "The couplings are from the energies of collinear orders, with the relaxed crystal held. 25 runs were made, in cells of up to 30 atoms. The k-meshes have 54 to 108 points.", "The Curie–Weiss temperature is much rougher than an ordering temperature, and can have the wrong sign where couplings compete.", "A coupling's neighbours are the number of such pairs that an atom of its first site has, on average.", "With the same couplings, quantum spins S would have mean-field and Curie–Weiss temperatures (S + 1)/S times as large as these classical ones.", "With a U the couplings and magnons may still be too strong. Classical spins order too low, which can hide that in the temperature.", "The remaining notes are on the crystal's structure and ground state.", "In our tests on five chlorides and bromides, the gap in r²SCAN with a U was up to 1.5 eV too narrow. We have tested no fluoride, whose gap may be several eV too narrow.", "r²SCAN+U+rVV10 can choose the wrong magnetic order, or give one to a crystal that really has none."], "caution": "The crystal's structure or ground state is in some doubt; see the notes after the results.", "values": {"curie_temperature_K": 7.5, "mean_field_temperature_K": 11, "curie_weiss_temperature_K": 11, "model_keeps_the_order": true, "magnon_bandwidth_meV": 11, "spin_wave_stiffness_meV_Å2": 16, "exchange_stiffness_pJ_per_m": 0.07, "mean_spins_with_what_they_induce_μB": {"Cr": 1.0}, "chief_couplings": [{"pair": "Cr–Cr", "distance_Å": 4.54, "neighbours": 1, "J_meV": 0.98}, {"pair": "Cr–Cr", "distance_Å": 4.76, "neighbours": 1, "J_meV": -0.13}, {"pair": "Cr–Cr", "distance_Å": 4.83, "neighbours": 2, "J_meV": 0.45}, {"pair": "Cr–Cr", "distance_Å": 4.93, "neighbours": 1, "J_meV": -0.01}, {"pair": "Cr–Cr", "distance_Å": 5.02, "neighbours": 1, "J_meV": 0.44}, {"pair": "Cr–Cr", "distance_Å": 5.1, "neighbours": 1, "J_meV": 0.12}, {"pair": "Cr–Cr", "distance_Å": 5.14, "neighbours": 2, "J_meV": 0.06}, {"pair": "Cr–Cr", "distance_Å": 5.22, "neighbours": 2, "J_meV": 0.21}, {"pair": "Cr–Cr", "distance_Å": 5.38, "neighbours": 1, "J_meV": 0.09}, {"pair": "Cr–Cr", "distance_Å": 6.74, "neighbours": 1, "J_meV": 0.01}]}, "structure": {"cell": {"a": 4.826, "b": 5.137, "c": 8.363, "alpha": 74.29, "beta": 89.72, "gamma": 63.17}, "sites": [["Mg", "1a", 0, 0, 0], ["Cr", "2i", 0.2661, 0.5094, 0.7357], ["F", "2i", 0.0092, 0.7369, 0.8632], ["F", "2i", 0.0072, 0.2719, 0.4403], ["F", "2i", 0.072, 0.2725, 0.8034], ["F", "2i", 0.4337, 0.7437, 0.7068], ["F", "2i", 0.4533, 0.7403, 0.0701], ["F", "2i", 0.5025, 0.2625, 0.6337]], "relaxed_in": "r²SCAN+U+rVV10 (U = 1 eV on Cr)", "starting_structure": "a calculated one from the Materials Project"}, "ground_state": {"method": "r²SCAN+U+rVV10", "program": "dft", "energy_above_hull_meV_per_atom": 0, "magnetic_order": "ferromagnetic", "kind_of_order_is_decided_in_this_method": false}, "notes_on_the_results": {"notes": ["They are fitted to E = −Σ J e·e over pairs of unit vectors, so a positive J favours parallel spins. There are 14 couplings, out to 8.6 Å, which take in those of longer bonds. Of the couplings, 4 are too small to tell from none, and taken as none. The fit has no separate term for 11 bonds within that reach. The fit misses the energies by 0.00 meV per spin, where those energies span 2.7 meV per spin.", "All of one atom's couplings add up to: Cr +2.94 meV.", "In the model this order is stable against every small turn, so no spiral, canting or other order lies lower.", "The magnons are from linear spin-wave theory without anisotropy. Their stiffness is the geometric mean of three principal values that run from 7.8 to 32 meV Å².", "The remaining notes are on the crystal's structure and ground state.", "The magnetic order is undecided, since the lowest states are too close to rank with confidence.", "The gap depends on the order: in r²SCAN+U+rVV10 and on the same k-points, another state, with opposed spins and no net moment, has a gap that is 0.06 eV wider."]}, "run_times": {"this_property": ["r²SCAN+U+rVV10 single point, 25 runs (spin-polarised): from 11 s (15 atoms, 108 k-points) to 44 s (30 atoms, 60 k-points) on 16 vCPUs (AMD EPYC), summing to 8.9 min.", "UppASD, classical Heisenberg Monte Carlo temperature scan with the model's ground state and spin waves (2 spins and 13 couplings per cell, supercells of some thousands of spins): 22 s on 16 vCPUs (AMD EPYC).", "Together these used 2.5 vCPU-hours."]}}